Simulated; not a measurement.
{"formula": "NaBr2Cl6", "space_group": "C2/c", "property": "electric field gradients and quadrupole couplings", "method": {"name": "r²SCAN+rVV10", "program": "dft", "known_error": "In our tests on 74 crystals, none a known magnet or with a U, 83 quadrupole couplings lay typically 10% from the measured ones, but small ones can be far off, and in four salts with nearly degenerate d orbitals Fe's Mössbauer splittings were mostly 1.6 to 3 times too large."}, "notes": ["The gradients are for atoms at rest. Vzz is the tensor's principal value of largest size. A coupling is the size of eQVzz/h, for the isotope's tabulated quadrupole moment Q (Stone, IAEA, INDC(NDS)-0833, 2021). A site's number counts its element's sites in the structure's order.", "The gradients are those of the magnetic state, whose order, uneven filling of the orbitals or slight distortion can give a site a gradient or an asymmetry that the structure's symmetry forbids. Where it makes a site's atoms differ, the largest is given. An NQR line leaves out the hyperfine field of that order, which would split it.", "The remaining notes are on the crystal's structure and ground state.", "r²SCAN+rVV10 can choose the wrong magnetic order, or give one to a crystal that really has none."], "caution": "The crystal's structure or ground state is in some doubt; see the notes after the results.", "values": {"sites": {"Na": {"Vzz_1e21_V_per_m2": -0.41, "asymmetry": 0.62, "isotope": "23Na", "quadrupole_coupling_size_MHz": 1.02, "highest_NQR_line_MHz": 0.542}, "Br": {"Vzz_1e21_V_per_m2": 111, "asymmetry": 0.37, "isotope": "79Br", "quadrupole_coupling_size_MHz": 826, "highest_NQR_line_MHz": 422}, "Cl1": {"Vzz_1e21_V_per_m2": 51.9, "asymmetry": 0.13, "Vzz_axis": "towards a neighbouring Cl", "isotope": "35Cl", "quadrupole_coupling_size_MHz": 103, "highest_NQR_line_MHz": 51.4}, "Cl2": {"Vzz_1e21_V_per_m2": 27.4, "asymmetry": 0.42, "Vzz_axis": "towards a neighbouring Br", "isotope": "35Cl", "quadrupole_coupling_size_MHz": 54.1, "highest_NQR_line_MHz": 27.8}, "Cl3": {"Vzz_1e21_V_per_m2": 16.1, "asymmetry": 0.3, "Vzz_axis": "towards a neighbouring Br", "isotope": "35Cl", "quadrupole_coupling_size_MHz": 31.8, "highest_NQR_line_MHz": 16.1}}}, "structure": {"cell": {"a": 10.45, "b": 14.124, "c": 7.548, "beta": 99.31}, "sites": [["Na", "4e", 0, 0.0724, 0.25], ["Br", "8f", 0.2187, 0.3227, 0.2299], ["Cl", "8f", 0.0885, 0.4818, 0.4756], ["Cl", "8f", 0.083, 0.2237, 0.0509], ["Cl", "8f", 0.1443, 0.058, 0.5883]], "relaxed_in": "r²SCAN+rVV10", "starting_structure": "a calculated one from the Alexandria database"}, "ground_state": {"method": "r²SCAN+rVV10", "program": "dft", "energy_above_hull_meV_per_atom": 86, "magnetic_order": "ferromagnetic", "kind_of_order_is_decided_in_this_method": false}, "notes_on_the_results": {"notes": ["By Löwdin's projections, Cl1's p orbital along the axis of Vzz holds 1.09 electrons, and the two across it 1.95 each on average; Cl2's p orbital along the axis of Vzz holds 1.41 electrons, and the two across it 1.91 each on average; Cl3's p orbital along the axis of Vzz holds 1.62 electrons, and the two across it 1.92 each on average. These counts move charge from anions to cations, so they compare only between sites with like neighbours, and to about 0.03 electron. In our tests such counts followed large changes of a gradient, but not always those of about 10%.", "The remaining notes are on the crystal's structure and ground state.", "The magnetic order is undecided, since a rougher run with opposed spins, which are slight within the atomic spheres, ended near or below parallel spins and wasn't followed up.", "In r²SCAN+rVV10, a gap as narrow as this crystal's is often half the real one, or less."]}, "run_times": {"this_property": ["r²SCAN+rVV10 single point with electric field gradients (18 atoms, 200 k-points, spin-polarised): 89 s on 16 vCPUs (Intel Xeon).", "r²SCAN+rVV10 single point (18 atoms, 200 k-points, spin-polarised): 86 s on 16 vCPUs (Intel Xeon).", "Together these used 47 vCPU-minutes."]}}